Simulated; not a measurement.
{"formula": "TiCl2", "space_group": "P-3m1", "property": "relaxed structure and ground state", "method": {"name": "r²SCAN+D4", "program": "dft", "in_general": "The crystal is relaxed with density functional theory in a plane-wave PAW code, using r²SCAN+D4, with spin. That is r²SCAN, a meta-GGA functional, with the D4 correction for dispersion forces. DFT starts from a learned potential's guess (PET-MAD or PET-OMat) where that lies near the starting structure, and from the starting structure too where the guess goes far. A few collinear magnetic orders are tried wherever a moment survives, and the relaxation keeps the starting symmetry unless such an order lowers it. All this is at 0 K, for perfectly ordered crystals, without zero-point energy, spin–orbit coupling or a Hubbard U. D4 adds an attraction between pairs of atoms, whose strength goes by their elements, their numbers of neighbours and their estimated charges, and a term for triples. For many elements the pairs' strength can change abruptly with the number of neighbours, which put steps of up to 40 meV per atom in the energies of their measured crystals as we scaled the cells. Such steps turned up with Be, Na, Mg, K, Ca, Cr, Mn, Fe, Co, Ni, Rb, Sr, Tc, Ru, Pd, In, Sn, Cs, Ba, Eu, Re, Os, Tl and Pb, though seldom with some of them. Smaller ones, of up to about 7 meV per atom, also turned up with some of the other elements, most often Mo and W."}, "caution": "Some of these results are doubtful; see the notes after them.", "structure": {"cell": {"a": 3.591, "c": 5.972}, "sites": [["Ti", "1a", 0, 0, 0], ["Cl", "2d", "1/3", "2/3", 0.2399]], "relaxed_in": "r²SCAN+D4", "starting_structure": "a calculated one from the Materials Project", "before_relaxation": {"space_group": "P-3m1", "cell": {"a": 3.527, "c": 6.824}, "sites": [["Ti", "1a", 0, 0, 0], ["Cl", "2d", "1/3", "2/3", 0.2195]]}}, "values": {"volume_Å3_per_atom": 22.24, "density_g_per_cm3": 2.96, "formation_energy_eV_per_atom": -1.855, "band_gap_eV": 0.76, "least_direct_gap_eV": 0.91, "magnetic_order": "antiferromagnetic", "net_spin_moment_μB_per_formula_unit": 0.0, "largest_atomic_spin_moment_μB": 1.42}, "measured": ["Measured at an unlisted temperature: a = 3.561 Å and c = 5.875 Å (Wyckoff, Crystal Structures, volume 1, 1963; COD 9009121). The relaxed volume is 3.4% larger. Only the cell is compared, since that entry's coordinates are uncertain."], "notes_on_the_results": {"notes": ["Relaxed TiCl₂: space group P-3m1, 3 atoms in the primitive cell, 22.24 Å³ per atom, 2.96 g/cm³", "Neighbours: Ti has 6 Cl at 2.52 Å [TiCl₆ octahedron]. Cl has 3 Ti at 2.52 Å. The shortest Ti–Ti distance is 3.59 Å.", "The strongest bonds, judged by their lengths, form layers, and the shortest contact between those is Cl–Cl at 3.73 Å.", "DFT ends in this structure both from the starting structure and from a learned potential's guess.", "Formation energy: −1.855 eV per atom, from ω-Ti (space group P6/mmm; r²SCAN+D4 puts this form 18 meV per atom lower than hcp Ti) and Cl₂ molecules.", "Magnetism: undecided, since the states that were compared may fill their orbitals differently. The results here are for the one that ends lowest, which is antiferromagnetic, with no net moment. Spins are opposed in 2/3 of the Ti–Ti pairs at 3.59 Å. The moments within atomic spheres, whose radii are about 0.4 of each atom's shortest bond and so grow with it, are Ti ±1.42 μB.", "This is the lowest state found from 13 collinear starts. On the structure relaxed from parallel spins, rougher runs with fewer k-points give the states these energies in meV per Ti, by the share of Ti–Ti pairs that are opposed: this order (2/3 at 3.67 Å, half at 5.88 Å and 2/3 at 6.36 Å), −56; 2/3 at 3.67 Å, none at 5.88 Å and 2/3 at 6.36 Å, −56; 2/3 at 3.67 Å, all at 5.88 Å and 2/3 at 6.36 Å, −56; 2/3 at 3.67 Å, half at 5.88 Å and 1/3 at 6.36 Å, −50; parallel, 0. With each relaxed and with the full k-points, this state lies 69 meV per Ti below parallel spins. The list leaves out further states, from −50 up.", "This order drops a symmetry axis through the Ti ions, whose partly filled d level can then take a filling of its orbitals that parallel spins may have missed. So its difference from parallel spins may not be a coupling of the spins and isn't counted as one, and the order is in doubt.", "This order strains the crystal by up to 0.7%, which is averaged out in the structure above.", "Band gap (r²SCAN+D4): 0.76 eV, indirect. The least direct gap is 0.91 eV. That is in the zone of the magnetic cell, which is 4 times as large as the crystal's primitive cell and folds its bands."], "on_the_method": {"caveats": ["This order drops a symmetry axis through the Ti ions, whose partly filled d level can then take a filling of its orbitals that parallel spins may have missed. So its difference from parallel spins may not be a coupling of the spins and isn't counted as one, and the order is in doubt."]}}, "run_times": {"this_calculation": ["r²SCAN+D4 single point, 19 runs: from 4 s (3 atoms, 240 k-points, light settings) to 13 s (12 atoms, 72 k-points, spin-polarised, light settings) on 4 vCPUs, summing to 2.1 min.", "r²SCAN+D4 single point, 3 runs (12 atoms, 96 k-points, spin-polarised, light settings): 4 to 8 s each on 16 vCPUs (AMD EPYC), summing to 17 s.", "r²SCAN+D4 relaxation, 5 runs (3 atoms, spin-polarised): from 5 s (144 k-points, 2 steps) to 26 s (726 k-points, 13 steps) on 4 vCPUs, summing to 62 s.", "r²SCAN+D4 relaxation, 6 runs (spin-polarised): from 5 s (6 atoms, 135 k-points, 2 steps) to 44 s (12 atoms, 200 k-points, 2 steps) on 16 vCPUs, summing to 79 s.", "r²SCAN+D4 single point with band energies, 2 runs (12 atoms, 200 k-points, spin-polarised): 9 s (bands at 35 k-points) and 15 s (bands at 147 k-points) on 16 vCPUs (AMD EPYC).", "Together these used 45 vCPU-minutes."]}}